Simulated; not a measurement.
{"formula": "La2Pd3AuP4", "space_group": "P-4m2", "property": "Mössbauer parameters", "of": {"nucleus": "197Au"}, "method": {"name": "r²SCAN", "program": "dft", "known_error": "Those of linear gold(I) were 11 to 38% too small, and those of square-planar gold(III) up to 1.9 mm/s off, most of all where the measured one is near zero."}, "notes": ["Spin–orbit coupling is left out, which can move the gradients at and beside Au. In our tests it moved some heavy elements' by next to nothing, and Bi's in Bi₂Se₃ by over half."], "values": {"sites": {"Au": {"isomer_shift_mm_per_s": null, "quadrupole_splitting_mm_per_s": -0.04, "Vzz_1e21_V_per_m2": -0.41, "asymmetry": 0, "Vzz_axis": "along c"}}}, "structure": {"cell": {"a": 4.38, "c": 9.618}, "sites": [["La", "2g", 0, 0.5, 0.2579], ["Pd", "1a", 0, 0, 0], ["Pd", "2g", 0, 0.5, 0.6093], ["Au", "1b", 0.5, 0.5, 0], ["P", "1c", 0.5, 0.5, 0.5], ["P", "1d", 0, 0, 0.5], ["P", "2g", 0, 0.5, 0.8612]], "relaxed_in": "r²SCAN", "starting_structure": "a calculated one from the Alexandria database"}, "ground_state": {"method": "r²SCAN", "program": "dft", "energy_above_hull_meV_per_atom": 56, "magnetic_order": "none"}, "notes_on_the_results": {"notes": ["The parameters are for atoms at rest. Velocities are for the γ ray of 77.3 keV. The splitting has the sign of eQVzz, for the ground level's tabulated quadrupole moment Q of +547 mb (Stone, IAEA, INDC(NDS)-0833, 2021).", "At Au the isomer shift comes out as +0.97 mm/s.", "At Au, a coarser mesh of k-points changes the quadrupole splitting by 0.01 mm/s.", "By Löwdin's projections in the DFT code, Au's d orbitals hold 9.57 electrons, and dxy + dx²−y² − (dxz + dyz)/2 − dz² is +0.03, with z along the axis of Vzz. These counts move charge from anions to cations, so they compare only between sites with like neighbours, and to about 0.03 electron. A positive imbalance makes Vzz more positive, but uneven p orbitals, which aren't counted, often outweigh it.", "The isomer shift is against a source in Pt, from the density at the nucleus by a straight line that is fitted to the measured shifts of 12 sites. It misses those by nearly a fifth of their range, so the shift isn't given as a value."]}, "run_times": {"this_property": ["r²SCAN single point with electric field gradients (10 atoms, 2,028 k-points): 66 s on 4 vCPUs (Intel Xeon).", "r²SCAN single point with electric field gradients on a coarser k-mesh as a check (10 atoms, 1,024 k-points): 2.1 min on 4 vCPUs (Intel Xeon).", "r²SCAN single point (10 atoms, 486 k-points): 35 s on 4 vCPUs (AMD EPYC).", "Together these used 15 vCPU-minutes."]}}